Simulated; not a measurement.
{"formula": "Pd2Au8In", "space_group": "C2/m", "property": "Bader charges", "method": {"name": "r²SCAN, with Bader's analysis of the density", "program": "our DFT code", "known_error": "In our tests on over 100 crystals, our DFT code's and VASP's mean charges of an element differed by 0.01 e in the median, and by about 0.3 e at most, in perchlorates, where our DFT code's match a calculation with all the electrons."}, "notes": ["Sites are numbered by element in the order of the structure's list, and are given only where an element's atoms differ by 0.05 e or more.", "A Bader charge is not an oxidation state: in a salt it's usually smaller, and in an alloy it also counts how the atoms share the space.", "Our own script averages the atoms' charges, and gives any maximum of the density on a bond between two like atoms of a non-metal or metalloid to those atoms.", "Electrons between the atoms, as in an electride, count as an atom's unless the density has a maximum there.", "The values leave out spin–orbit coupling."], "structure": {"cell": {"a": 14.689, "b": 4.142, "c": 6.513, "beta": 106.4}, "sites": [["Pd", "4i", 0.273, 0, 0.3628], ["Au", "4i", 0.0952, 0, 0.4561], ["Au", "4i", 0.1829, 0, 0.9105], ["Au", "4i", 0.3602, 0, 0.8088], ["Au", "4i", 0.4526, 0, 0.2739], ["In", "2a", 0, 0, 0]], "relaxed_in": "r²SCAN", "starting_structure": "a calculated one from the Alexandria database"}, "values": {"mean_charges_e": {"Pd": 0.06, "Au": -0.14, "In": 0.99}, "charges_of_unlike_sites_e": {"Au1": -0.12, "Au2": -0.11, "Au3": -0.18, "Au4": -0.15}, "mean_basin_volumes_Å3": {"Pd": 15.5, "Au": 18.1, "In": 14.7}}, "ground_state": {"method": "r²SCAN", "program": "our DFT code", "energy_above_hull_meV_per_atom": 59, "magnetic_order": "none"}, "run_times": {"this_property": ["Our DFT code, r²SCAN single point with Bader charges (11 atoms, 512 k-points): 12 s on 16 vCPUs (AMD EPYC)."]}}